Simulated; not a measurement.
{"formula": "GdPd", "space_group": "Cmcm", "property": "relaxed structure and ground state", "method": {"name": "BEEF-vdW", "program": "VASP 6.6.1", "in_general": "The crystal is relaxed with density functional theory in VASP, a plane-wave PAW code, using BEEF-vdW, a nonlocal van der Waals functional that was trained on molecules, solids and surfaces, with spin. DFT starts from a learned potential's guess (PET-MAD or PET-OMat) where that lies near the starting structure, and from the starting structure too where the guess goes far. A few collinear magnetic orders are tried wherever a moment survives, and the relaxation keeps the starting symmetry unless such an order lowers it. All this is at 0 K, for perfectly ordered crystals, without zero-point energy, spin–orbit coupling or a Hubbard U. VASP gives the energies, forces and stresses, and our own optimiser moves the atoms and the cell, with the stress corrected for the finite cutoff."}, "caution": "Some of these results are doubtful; see the notes after them.", "structure": {"cell": {"a": 3.816, "b": 10.879, "c": 4.602}, "sites": [["Gd", "4c", 0, 0.1369, 0.25], ["Pd", "4c", 0, 0.4124, 0.25]], "relaxed_in": "BEEF-vdW", "starting_structure": "a measured one from the Crystallography Open Database", "before_relaxation": {"space_group": "Cmcm", "cell": {"a": 3.736, "b": 10.55, "c": 4.548}, "sites": [["Gd", "4c", 0, 0.14, 0.25], ["Pd", "4c", 0, 0.415, 0.25]]}}, "values": {"volume_Å3_per_atom": 23.89, "density_g_per_cm3": 9.16, "formation_energy_eV_per_atom": -0.865, "band_gap_eV": 0.0, "magnetic_order": "antiferromagnetic", "net_spin_moment_μB_per_formula_unit": 0.0, "largest_atomic_spin_moment_μB": 6.97}, "measured": ["Measured at an unlisted temperature: a = 3.736 Å, b = 10.550 Å and c = 4.548 Å (Comptes Rendus Hebdomadaires des Seances de l'Academie des Sciences, Serie B 266, 1483, 1968; COD 1522695). The relaxed volume is 6.6% larger. In the measured cell, the relaxed fractional coordinates put every atom within 0.04 Å of its measured place."], "notes_on_the_results": {"notes": ["Relaxed GdPd: space group Cmcm, 4 atoms in the primitive cell, 23.89 Å³ per atom, 9.16 g/cm³", "Neighbours: Gd has 7 Pd (1 at 3.00, 4 at 3.04 and 2 at 3.10 Å) and 8 Gd (2 at 3.76, 2 at 3.82 and 4 at 3.87 Å). Pd has 2 Pd at 2.99 Å and 7 Gd (1 at 3.00, 4 at 3.04 and 2 at 3.10 Å).", "Formation energy: −0.865 eV per atom, from hcp Gd (space group P6_3/mmc, antiferromagnetic in BEEF-vdW, unlike the real metal) and fcc Pd (space group Fm-3m, ferromagnetic in BEEF-vdW, unlike the real metal).", "Magnetism: undecided, since the lowest states are too close to rank with confidence. One has a net moment of 7.2 μB per formula unit, and the results here are for another, which is antiferromagnetic, with no net moment. Spins are opposed in all of the Gd–Gd pairs at 3.76 Å and in all at 3.82 Å. The spins form (110) layers 1.0 to 2.6 Å apart, two up and two down. The moments within atomic spheres, whose radii are about 0.4 of each atom's shortest bond and so grow with it, are Gd ±6.97 μB.", "This is the lowest state found from nine collinear starts. On the structure relaxed from parallel spins, rougher runs with fewer k-points give the states these energies in meV per Gd, by the share of Gd–Gd pairs that are opposed: this order (all at 3.75 Å, all at 3.83 Å and half at 3.87 Å), −4.6; all at 3.75 Å, none at 3.83 Å and all at 3.87 Å, −3.4; half at 3.75 Å, all at 3.83 Å and half at 3.87 Å, −1.1; none at 3.75 Å, none at 3.83 Å and all at 3.87 Å, −0.6; parallel, 0. With each relaxed and with the full k-points, this state lies 2.8 meV per Gd below parallel spins. The list leaves out further states, from +0.9 up.", "This order strains the crystal by up to 0.3%, which is averaged out in the structure above.", "Band gap (BEEF-vdW): none, so it is a metal. The density of states at the Fermi level, averaged over about 0.1 eV, is 0.90 per eV per atom."]}, "run_times": {"this_calculation": ["VASP, BEEF-vdW single point, 14 runs (spin-polarised): from 65 s (4 atoms, 288 k-points, light settings) to 24 min (8 atoms, 640 k-points) on 16 vCPUs, summing to 66 min.", "The learned potential PET-OMat, finite-difference Hessian to precondition DFT's relaxation, 4 runs: from 8 s (4 atoms) to 13 s (8 atoms) on 4 vCPUs (Intel Xeon), summing to 43 s.", "VASP, BEEF-vdW relaxation, 4 runs (spin-polarised): from 9.8 min (4 atoms, 200 k-points, 4 steps) to 44 min (8 atoms, 640 k-points, 3 steps) on 16 vCPUs, summing to 83 min.", "VASP, BEEF-vdW single point with band energies (8 atoms, 640 k-points, bands at 198 k-points, spin-polarised): 38 min on 16 vCPUs (AMD EPYC).", "Together these used 50 vCPU-hours."]}}